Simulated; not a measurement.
{"formula": "LiAg2F4", "space_group": "Fddd", "property": "Bader charges", "method": {"name": "r²SCAN, with Bader's analysis of the density", "program": "our DFT code", "known_error": "In our tests on over 100 crystals, our DFT code's and VASP's mean charges of an element differed by 0.01 e in the median, and by about 0.3 e at most, in perchlorates, where our DFT code's match a calculation with all the electrons."}, "notes": ["A Bader charge is not an oxidation state: in a salt it's usually smaller, and in an alloy it also counts how the atoms share the space.", "Our own script averages the atoms' charges, and gives any maximum of the density on a bond between two like atoms of a non-metal or metalloid to those atoms.", "Electrons between the atoms, as in an electride, count as an atom's unless the density has a maximum there.", "The remaining notes are on the crystal's structure and ground state.", "Without a U, r²SCAN can turn an insulating oxide or halide with moments into a metal.", "r²SCAN can give a metal moments that are too large, or that the real one lacks, and can choose the wrong order."], "caution": "The crystal's structure or ground state is in some doubt; see the notes after the results.", "structure": {"origin_choice": 2, "cell": {"a": 6.186, "b": 9.836, "c": 12.27}, "sites": [["Li", "8a", 0.125, 0.125, 0.125], ["Ag", "16f", 0.125, 0.4684, 0.125], ["F", "32h", 0.0476, 0.2597, 0.4528]], "relaxed_in": "r²SCAN", "starting_structure": "a calculated one from the Materials Project"}, "values": {"mean_charges_e": {"Li": 0.91, "Ag": 1.02, "F": -0.73}, "mean_basin_volumes_Å3": {"Li": 2.9, "Ag": 17.2, "F": 14.0}}, "ground_state": {"method": "r²SCAN", "program": "our DFT code", "energy_above_hull_meV_per_atom": 42, "magnetic_order": "ferromagnetic", "kind_of_order_is_decided_in_this_method": false}, "notes_on_the_results": {"notes": ["The remaining notes are on the crystal's structure and ground state.", "The magnetic order is undecided, since the lowest states are too close to rank with confidence.", "The gap depends on the order: in r²SCAN and on the same k-points, another state, with opposed spins and no net moment, has a gap of 0.32 eV."]}, "run_times": {"this_property": ["Our DFT code, r²SCAN single point with Bader charges (14 atoms, 480 k-points, spin-polarised): 17 s on 16 vCPUs (AMD EPYC)."]}}